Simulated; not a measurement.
{"formula": "C13H8F2N4S", "space_group": "C2/c", "property": "Bader charges", "method": {"name": "r²SCAN+rVV10, with Bader's analysis of the density", "program": "our DFT code", "known_error": "In our tests on over 100 crystals, our DFT code's and VASP's mean charges of an element differed by 0.01 e in the median, and by about 0.3 e at most, in perchlorates, where our DFT code's match a calculation with all the electrons."}, "notes": ["Sites are numbered by element in the order of the structure's list, and are given only where an element's atoms differ by 0.05 e or more.", "A Bader charge is not an oxidation state: in a salt it's usually smaller, and in an alloy it also counts how the atoms share the space.", "Our own script averages the atoms' charges, and gives any maximum of the density on a bond between two like atoms of a non-metal or metalloid to those atoms."], "caution": "The crystal's structure or ground state is in some doubt; see the notes after the results.", "values": {"mean_charges_e": {"C": 0.19, "H": 0.11, "N": -0.45, "S": -0.11, "F": -0.69}, "charges_of_unlike_sites_e": {"C1": 0.65, "C2": 0.06, "C3": 0.3, "C4": 0.51, "C5": 0.02, "C6": 0.02, "C7": -0.01, "N1": -0.36, "N2": -0.54}, "mean_basin_volumes_Å3": {"C": 10.1, "H": 6.5, "N": 11.7, "S": 31.6, "F": 15.8}}, "structure": {"cell": {"a": 14.465, "b": 12.467, "c": 6.817, "beta": 92.03}, "sites": [["C", "4e", 0, 0.0034, 0.25], ["C", "8f", 0.0703, 0.3295, 0.9284], ["C", "8f", 0.1029, 0.2488, 0.8087], ["C", "8f", 0.13, 0.4133, 0.9711], ["C", "8f", 0.1914, 0.2499, 0.7364], ["C", "8f", 0.2195, 0.4174, 0.9065], ["C", "8f", 0.2497, 0.3348, 0.7877], ["H", "8f", 0.0019, 0.3281, 0.9873], ["H", "8f", 0.1798, 0.1633, 0.2619], ["H", "8f", 0.214, 0.1848, 0.6448], ["H", "8f", 0.2352, 0.0166, 0.052], ["N", "8f", 0.0459, 0.1581, 0.7651], ["N", "8f", 0.0769, 0.0595, 0.775], ["S", "4e", 0, 0.1388, 0.25], ["F", "8f", 0.0983, 0.4941, 0.0808]], "relaxed_in": "r²SCAN+rVV10", "starting_structure": "a measured one from the Crystallography Open Database"}, "ground_state": {"method": "r²SCAN+rVV10", "program": "our DFT code", "energy_above_hull_meV_per_atom": 404, "magnetic_order": "none"}, "notes_on_the_results": {"notes": ["The basins leave out 4% of the cell, where the density is under 0.001 electrons per bohr³.", "The remaining notes are on the crystal's structure and ground state.", "In our tests on crystals of molecules, so narrow a gap in r²SCAN+rVV10 was typically 25 to 40% narrower than HSE06's, which may itself be too narrow."]}, "run_times": {"this_property": ["Our DFT code, r²SCAN+rVV10 single point with Bader charges (56 atoms, 64 k-points): 28 s on 16 vCPUs (Intel Xeon)."]}}